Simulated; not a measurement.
{"material": "amorphous Sb₄₁Te₅₉", "nominal_atomic_percent": {"Sb": 41.0, "Te": 59.0}, "how_its_cells_were_made": "A learned potential (a NEP) cooled 6 melts of about 100 atoms (starting temperature 1200 K) at 2.1 K/ps, under 0.3 GPa, and another, PET-MAD, annealed them. VASP, in r²SCAN+rVV10 without spin, then relaxed each glass's atoms and volume at 0 K. The melts were cooled under a load, which was chosen to bring six trial glasses near their measured densities. So fast a quench leaves more disorder than a real glass has, and the composition may really crystallise or unmix.", "remarks": ["Some of these results are doubtful; see the notes after them."], "cell": "Number 1 of 5. One cell's values scatter about the glass's.", "atoms_in_the_cell": {"Sb": 40, "Te": 58}, "structure": {"method": "A learned potential's quench, last relaxed in r²SCAN+rVV10 by our DFT code.", "cubic_cell_side_angstrom": 15.227, "positions_angstrom": {"Sb": [[1.91, 1.6, 11.44], [12.83, 5.67, 8.77], [0.38, 2.74, 6.58], [6.09, 5.4, 11.44], [1.76, 14.08, 8.12], [6.16, 14.47, 11.16], [11.59, 14.34, 11.16], [13.62, 0.39, 14.62], [5.74, 9.49, 14.91], [8.74, 1.33, 5.14], [12.26, 4.23, 12.35], [9.34, 2.33, 10.16], [4.95, 8.86, 9.01], [2.54, 4.9, 3.13], [11.21, 9.67, 9.39], [0.8, 8.06, 1.0], [9.58, 5.53, 11.68], [14.67, 9.92, 12.4], [2.9, 5.01, 9.01], [2.36, 1.12, 0.93], [10.5, 13.29, 6.9], [2.27, 8.92, 12.58], [14.11, 6.7, 4.93], [2.7, 12.59, 11.72], [8.44, 12.92, 14.31], [2.77, 12.54, 2.57], [4.84, 6.88, 5.49], [6.14, 2.61, 7.67], [7.46, 4.39, 2.49], [1.48, 9.04, 6.52], [3.99, 0.77, 4.86], [5.87, 2.43, 14.39], [8.53, 10.38, 3.22], [10.02, 7.18, 5.62], [10.03, 9.89, 6.76], [11.96, 14.53, 3.41], [10.83, 3.17, 0.93], [14.16, 11.5, 1.03], [9.57, 7.06, 0.42], [15.06, 12.64, 5.21]], "Te": [[4.23, 9.67, 6.17], [9.2, 14.73, 9.62], [5.8, 8.12, 11.85], [13.58, 8.13, 7.47], [6.12, 11.13, 2.07], [4.53, 14.69, 1.79], [9.65, 7.98, 13.03], [3.55, 3.6, 0.34], [4.13, 12.45, 9.35], [0.17, 2.51, 13.43], [7.8, 7.73, 3.93], [7.39, 1.76, 1.43], [6.04, 6.39, 8.09], [12.04, 5.62, 0.13], [11.28, 0.75, 6.29], [0.28, 13.88, 2.23], [0.63, 10.2, 3.94], [15.11, 12.42, 13.74], [13.3, 2.06, 1.69], [14.44, 0.2, 7.23], [10.65, 12.02, 12.6], [2.18, 7.75, 9.43], [1.55, 1.91, 3.61], [2.2, 5.73, 5.9], [7.46, 10.51, 7.72], [0.33, 11.37, 7.84], [7.19, 4.91, 14.07], [3.42, 7.77, 2.67], [5.27, 6.81, 0.82], [5.79, 3.86, 4.69], [11.9, 7.85, 3.63], [3.82, 15.0, 12.92], [9.17, 14.33, 3.3], [3.16, 1.53, 7.56], [11.86, 13.14, 0.82], [6.25, 11.93, 12.97], [10.08, 4.01, 3.6], [13.73, 6.45, 11.35], [3.08, 13.3, 5.32], [3.28, 4.57, 11.82], [7.9, 0.25, 13.19], [13.12, 4.1, 5.59], [15.18, 5.48, 2.04], [10.12, 9.83, 0.92], [0.49, 14.24, 10.76], [6.14, 2.12, 10.49], [0.27, 3.86, 9.22], [3.03, 10.41, 14.94], [13.41, 8.89, 14.65], [12.44, 12.61, 8.8], [10.1, 6.86, 9.25], [11.12, 1.09, 13.55], [12.24, 2.62, 9.87], [8.84, 11.04, 10.27], [12.2, 12.0, 4.85], [1.6, 6.58, 14.01], [8.88, 3.53, 7.65], [6.75, 15.19, 6.78]]}}, "density": {"method": "The volume that VASP's r²SCAN+rVV10 gave after the learned potential's quench.", "known_error": "It was about 4% under the measured density in 32 chalcogenide glasses and films.", "g_per_cm3": 5.77}, "thermal_conductivity": {"method": "Calculated by the harmonic theory of Allen and Feldman, in r²SCAN+rVV10 without spin, by our plane-wave PAW DFT code. That relaxed the cell's atoms again at its volume, to 0.003 eV/Å, and found its force constants by perturbation theory, at 300 eV and Γ. They were interpolated to 4×4×4 wavevectors, with the long-ranged forces of the Born charges. A mode's diffusivity sums its couplings to the others by the heat flux, and we gave that sum's delta function a Gaussian's standard deviation of 0.26 meV, which is four spacings of the lower half of the modes. The modes have Bose–Einstein statistics, and the structure is frozen at every temperature. Anharmonicity, the long free paths of sound waves, any electrons' heat and a film's interfaces are left out.", "known_error": "It usually reads low, and it failed its check on changes. For about 35 chalcogenide glasses and films at room temperature, it gave a median of about 0.75 of the measured value, and 0.6 to 1.15 for eight in ten. Most bulk selenides read about 0.7, as did Ge₂Sb₂Te₅, the best-measured film, while one laboratory's films and two Te-rich glasses mostly read high. It followed the changes among bulk Ge–Ga–Se glasses, but among like tellurides it did worse than assuming none. Other temperatures are unchecked, and many such glasses soften or crystallise below 600 K.", "cautions": ["Some of these results are doubtful; see the notes after them."], "at_300_k_w_per_m_k": 0.17, "along_x_y_and_z_at_300_k_w_per_m_k": [0.156, 0.167, 0.187], "by_temperature_w_per_m_k": {"100 K": 0.158, "150 K": 0.165, "200 K": 0.168, "250 K": 0.169, "300 K": 0.17, "400 K": 0.17, "500 K": 0.171, "600 K": 0.171}, "notes_on_the_results": {"cautions": ["In this cell, some interpolated modes away from Γ are imaginary, and are left out."]}}, "dielectric_response": {"method": "Perturbation theory in r²SCAN+rVV10 by our DFT code, on one shifted k-point, with the ions' part from the harmonic modes at Γ. One soft mode can dominate that part in a cell.", "known_error": "These weren't checked against measurements, and defect levels in a quenched cell's gap can inflate them. In 99 chalcogenide cells the electronic constant was a median 6% above that of a method in VASP, and the static one 9%. In this cell, the program warned that the k-points may be too few for this response.", "electronic_dielectric_constant": 19.5, "static_dielectric_constant": 49.1, "mean_born_charges_e": {"Sb": 3.35, "Te": -2.31}}, "notes_on_the_results": {"remarks": ["5 of the 6 melts showed Bragg peaks at first, and ended amorphous only when cooled again, faster.", "1 of the 6 melts ended with crystallites or stacked layers, and is left out."]}, "run_times": ["r²SCAN+rVV10 relaxation, perturbation theory with a field and Allen–Feldman sums in our DFT code (98 atoms): 3,727 s on 16 vCPUs (AMD EPYC)."]}